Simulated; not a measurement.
{"property": "energy of a planar fault", "host": "Cu3Pt", "host_structure": "L1₂", "fault": "antiphase boundary on (1 1 1), with a shift of 1/2[1 -1 0]", "series": ["The antiphase boundary on (1 1 1), with a shift of 1/2[1 -1 0] in L1₂ crystals", "Planar faults in L1₂ Cu3Pt"], "definition": "The energy is the excess over the perfect crystal, for each unit of the fault's area.", "method": "r²SCAN, with plane waves and PAW, in a periodic cell of 44 atoms with no vacuum, and one fault in its 23 Å. The learned potential PET-MAD relaxed 4 shaken starts, and 4 in cells doubled in the plane. r²SCAN relaxed the ideal structure, the potential's lowest and a shake of the best, with the atoms and the cell's third vector free. No atom was added or removed. The plane waves faded out smoothly about a cutoff of 570 eV, with Gaussian smearing of 0.2 eV, and energies are taken to zero width. It was relaxed on 8×8×2 k-points, and its energy is on 16×16×4. The DFT code's search for lower electronic states ran on each final structure, on the coarser mesh, and included magnetic ones. PBEsol, RPBE and LDA repeated it as single points on r²SCAN's structures, at 360, 360 and 360 eV. The structures were scaled by 0.995 for PBEsol, 1.022 for RPBE and 0.985 for LDA, which brings the pure host to that functional's own volume. There is no spin–orbit coupling, and no vibration or temperature. Neighbours are listed out to 3.18 Å, or to 1.22 times the nearest one's distance if that is more.", "known_errors": "This method missed its check against measurements. On 15 faults in eight ordered metals the median error was 41% (57 mJ/m²), 13 were too high, seven of them twofold or more, and only 52 of 75 pairs were in the right order. Cells half as long again moved 14 faults' energies by 1.2 mJ/m² (0.5%) on average, and at most by 9 (2.5%). A search with about three times the starts changed none of 19 boundaries drawn at random. A metal's expansion is an estimate, corrected by the finer mesh's stress and a guessed stiffness, and can differ by 0.05 Å from its relaxed structure's.", "fault_energy_mJ_per_m2": {"r2SCAN": 65.2, "PBEsol": 54.9, "RPBE": 48.4, "LDA": 59.6}, "agreement": "The methods agree on the sign. They span 16.8, or 29% of their mean size.", "at_the_fault_r2SCAN": {"energy_for_each_cell_of_the_plane_meV": 95.7, "area_of_that_cell_ang2": 23.5, "on_the_coarser_mesh_mJ_per_m2": 60.5, "expansion_along_the_normal_ang": 0.0, "nearest_inequivalent_atoms": [{"element": "Cu", "height_ang": -5.31, "neighbours_ang": "2 Cu at 2.601, 4 Pt at 2.604, 5 Cu at 2.605, 1 Cu at 2.609", "bader_charge_e": 0.23}, {"element": "Pt", "height_ang": -5.3, "neighbours_ang": "3 Cu at 2.599, 8 Cu at 2.605, 1 Cu at 2.609", "bader_charge_e": -0.68}, {"element": "Cu", "height_ang": -3.18, "neighbours_ang": "1 Pt at 2.585, 2 Pt at 2.600, 3 Cu at 2.601, 3 Cu at 2.608, 1 Pt at 2.607, 1 Cu at 2.611, 1 Cu at 2.617", "bader_charge_e": 0.23}, {"element": "Cu", "height_ang": -3.18, "neighbours_ang": "2 Cu at 2.589, 1 Pt at 2.597, 4 Cu at 2.599, 3 Pt at 2.604, 2 Cu at 2.611", "bader_charge_e": 0.22}, {"element": "Pt", "height_ang": -3.18, "neighbours_ang": "6 Cu at 2.603, 4 Cu at 2.608, 1 Cu at 2.614, 1 Cu at 2.638", "bader_charge_e": -0.68}, {"element": "Pt", "height_ang": -1.08, "neighbours_ang": "4 Cu at 2.583, 1 Cu at 2.597, 4 Cu at 2.607, 2 Cu at 2.628, 1 Pt at 2.717", "bader_charge_e": -0.63}, {"element": "Cu", "height_ang": -1.05, "neighbours_ang": "2 Cu at 2.558, 1 Cu at 2.576, 1 Pt at 2.582, 1 Cu at 2.589, 2 Pt at 2.609, 1 Cu at 2.617, 1 Pt at 2.628, 1 Cu at 2.634, 1 Cu at 2.653, 1 Cu at 2.665", "bader_charge_e": 0.22}, {"element": "Cu", "height_ang": -1.04, "neighbours_ang": "2 Cu at 2.559, 2 Cu at 2.576, 2 Pt at 2.605, 2 Cu at 2.608, 1 Cu at 2.613, 2 Cu at 2.634, 1 Pt at 2.638", "bader_charge_e": 0.18}, {"element": "Cu", "height_ang": 1.06, "neighbours_ang": "2 Cu at 2.559, 2 Cu at 2.576, 2 Pt at 2.605, 2 Cu at 2.608, 1 Cu at 2.613, 2 Cu at 2.634, 1 Pt at 2.638", "bader_charge_e": 0.18}, {"element": "Cu", "height_ang": 1.08, "neighbours_ang": "2 Cu at 2.558, 1 Cu at 2.576, 1 Pt at 2.582, 1 Cu at 2.589, 2 Pt at 2.609, 1 Cu at 2.617, 1 Pt at 2.628, 1 Cu at 2.634, 1 Cu at 2.653, 1 Cu at 2.665", "bader_charge_e": 0.22}]}, "starts_on_the_coarser_mesh_r2SCAN": [{"start": "the ideal structure", "atoms": 44, "energy_mJ_per_m2": 60.5, "sideways_move_from_the_ideal_ang": 0.16, "ended": "as the one given"}, {"start": "the potential's lowest", "atoms": 44, "energy_mJ_per_m2": 60.5, "sideways_move_from_the_ideal_ang": 0.16}, {"start": "a shake of the best", "atoms": 44, "energy_mJ_per_m2": 60.4, "sideways_move_from_the_ideal_ang": 0.16}], "perfect_crystal_r2SCAN": {"space_group": "Pm-3m (221)", "unstrained_cell_to_which_the_indices_refer": {"a_ang": 3.684, "b_ang": 3.684, "c_ang": 3.684, "alpha": 90.0, "beta": 90.0, "gamma": 90.0}, "bulk_modulus_at_fixed_shape_and_sites_GPa": 189, "atoms": [{"element": "Cu", "neighbours_ang": "8 Cu at 2.605, 4 Pt at 2.605", "bader_charge_e": 0.23}, {"element": "Pt", "neighbours_ang": "12 Cu at 2.605", "bader_charge_e": -0.68}]}, "structure_r2SCAN": {"space_group": "C2/m (12)", "cell_ang": [[5.21, 0.0, 0.0], [2.605, 4.512, 0.0], [1.162, 0.671, 23.396]], "atoms_ang": ["Cu 3.985 3.804 1.063", "Cu 5.287 1.549 1.063", "Cu 6.590 3.805 1.062", "Pt 2.683 1.549 1.064", "Cu 3.986 0.796 3.191", "Cu 2.683 3.053 3.191", "Cu 1.380 0.797 3.189", "Pt 5.288 3.053 3.191", "Cu 6.586 2.298 5.317", "Cu 5.283 4.555 5.317", "Cu 3.981 2.298 5.316", "Pt 7.889 4.555 5.318", "Cu 3.972 3.798 7.441", "Cu 5.275 1.541 7.441", "Cu 6.583 3.801 7.438", "Pt 2.668 1.540 7.445", "Cu 3.968 0.759 9.569", "Cu 2.641 3.057 9.569", "Cu 1.334 0.770 9.586", "Pt 5.269 3.042 9.546", "Cu 5.162 4.512 11.699", "Cu 6.488 2.214 11.699", "Cu 7.796 4.501 11.682", "Pt 3.860 2.229 11.722", "Cu 5.158 1.473 13.827", "Cu 3.854 3.730 13.827", "Cu 2.547 1.470 13.830", "Pt 6.462 3.731 13.823", "Cu 2.543 2.973 15.951", "Cu 3.846 0.716 15.951", "Cu 5.149 2.973 15.952", "Pt 1.240 0.716 15.950", "Cu 5.144 4.474 18.077", "Cu 6.447 2.218 18.077", "Cu 7.750 4.474 18.079", "Pt 3.841 2.218 18.077", "Cu 5.144 1.467 20.205", "Cu 3.842 3.722 20.205", "Cu 2.540 1.466 20.206", "Pt 6.447 3.722 20.204", "Cu 2.541 2.971 22.332", "Cu 3.843 0.715 22.332", "Cu 5.146 2.971 22.332", "Pt 1.239 0.715 22.332"]}, "run_times": ["r²SCAN relaxation of the perfect crystal, in the DFT code (4 atoms): 32 s on 8 vCPUs (AMD EPYC).", "a search of a boundary's structures on the learned potential PET-MAD (44 atoms): 69 s on 16 vCPUs (AMD EPYC).", "r²SCAN relaxation of a fault, with single points of it and of the perfect crystal, in the DFT code (44 atoms): 4,746 s on 16 vCPUs (Intel Xeon).", "PBEsol search for the perfect crystal's volume, in the DFT code (4 atoms): 16 s on 8 vCPUs (Intel Xeon).", "PBEsol single points on r²SCAN's structures, in the DFT code (44 atoms): 706 s on 16 vCPUs (Intel Xeon).", "RPBE search for the perfect crystal's volume, in the DFT code (4 atoms): 22 s on 8 vCPUs (Intel Xeon).", "RPBE single points on r²SCAN's structures, in the DFT code (44 atoms): 326 s on 16 vCPUs (Intel Xeon).", "LDA search for the perfect crystal's volume, in the DFT code (4 atoms): 14 s on 8 vCPUs (Intel Xeon).", "LDA single points on r²SCAN's structures, in the DFT code (44 atoms): 293 s on 16 vCPUs (AMD EPYC)."]}